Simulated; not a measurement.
{"formula": "CsMn(CN)3", "space_group": "Fm-3m", "property": "magnetic moments under pressure", "method": {"name": "r²SCAN, from cells of slightly less and more volume with the shape and atoms relaxed, at 0 K", "program": "dft", "known_error": "In our tests of r²SCAN on three strongly magnetic metals, the net moment's fall with pressure was within 12% of the measured one in two of them, but three times too small in YFe₂, and in 29 crystals whose d ln m/d ln V was 1 or more, another meta-GGA found no magnetic order in half, and typically differed by a factor of two in the rest."}, "notes": ["The remaining notes are on the crystal's structure and ground state.", "Without a U, r²SCAN can turn an insulating salt or complex with moments into a metal.", "r²SCAN can give a metal moments that are too large, or that the real one lacks, and can choose the wrong order."], "caution": "Some of these results are doubtful; see the notes after them.", "values": {"log_moment_slope_with_log_volume": 0.37, "hydrostatic_bulk_modulus_GPa": 81.7}, "structure": {"cell": {"a": 10.053}, "sites": [["Cs", "8c", 0.25, 0.25, 0.25], ["Mn", "4a", 0, 0, 0], ["Mn", "4b", 0.5, 0.5, 0.5], ["C", "24e", 0.1902, 0, 0], ["N", "24e", 0.3071, 0, 0]], "relaxed_in": "r²SCAN", "starting_structure": "a measured one from the Crystallography Open Database"}, "ground_state": {"method": "r²SCAN", "program": "dft", "energy_above_hull_meV_per_atom": 95, "magnetic_order": "ferromagnetic"}, "notes_on_the_results": {"notes": ["Those differ slightly, which adds to the error of any difference between the runs, and can by itself fail a check.", "With 2% less and more volume (steps of 0.02 in ln V), and the shape and atoms relaxed, in the same magnetic order, the pressure changes by +1.72 and −1.54 GPa, which is a bulk modulus of 81.7 GPa.", "The integral of the spin density's size, which is 0.17 μB per atom, changes by −0.74% when squeezed and by +0.73% when stretched, so d ln m/d ln V is 0.37. The net moment doesn't change.", "Its elastic constants didn't settle whether the structure is mechanically stable, and these results are for it with its symmetry kept.", "The remaining notes are on the crystal's structure and ground state.", "Its volume ends 15% smaller than in the measured structure from which it began, which is beyond the usual error.", "An atom of Mn has a shortest bond of 1.94 Å, against 2.19 in the starting structure. So it may have ended in a lower spin state than the real crystal's, and then the structure, moments and gap aren't the real one's."]}, "run_times": {"this_property": ["r²SCAN relaxation in a fixed cell, 5 runs (16 atoms, 7×7×7 k-mesh, spin-polarised): from 24 s to 51 s (both of those: 4 steps) on 16 vCPUs, summing to 2.8 min.", "r²SCAN relaxation in a fixed cell, 2 runs (16 atoms, 7×7×7 k-mesh, spin-polarised): 83 s (5 steps) and 88 s (4 steps) on 16 vCPUs.", "Together these used 90 vCPU-minutes."]}}